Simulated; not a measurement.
{"formula": "MgMnInO4", "space_group": "P4_122", "property": "refractive index and optical absorption", "method": {"name": "r²SCAN+U by independent particles, moved to HSE06's gap, without excitons, local fields, phonons or spin–orbit coupling", "program": "dft", "known_error": "We have no test on magnets, and in our tests on 54 other crystals with direct gaps over 1.2 eV, it missed the refractive index measured below the gap by 3% on average."}, "notes": ["Spin–orbit coupling, which is left out, may change the gap and this spectrum.", "The onsets share the error of HSE06's gap. In our tests on 44 magnetic insulators of 3d metals, HSE06 missed the measured gap, mostly an edge of absorption, by 0.7 eV on average, and was usually too wide.", "The remaining notes are on the crystal's structure and ground state.", "In our tests on oxides, the gap in r²SCAN with a U missed measured ones by 0.5 eV on average, and was about as often too wide as too narrow.", "r²SCAN+U can choose the wrong magnetic order, or give one to a crystal that really has none."], "caution": "Some of these results are doubtful; see the notes after them.", "structure": {"cell": {"a": 5.961, "c": 9.115}, "sites": [["Mg", "4a", 0, 0.2462, 0], ["Mn", "4b", 0.5, 0.2441, 0], ["In", "4c", 0.2564, 0.2564, 0.375], ["O", "8d", 0.0208, 0.2599, 0.7621], ["O", "8d", 0.2606, 0.4674, 0.9911]], "relaxed_in": "r²SCAN+U (U = 1.7 eV on Mn)", "starting_structure": "a calculated one from the Open Quantum Materials Database"}, "values": {"refractive_index_at_long_wavelengths": 1.99, "electronic_permittivity": 3.96, "refractive_index_at_589_nm": 2.06, "refractive_index_at_589_nm_by_polarisation": {"across c": 2.1, "along c": 1.97}, "birefringence_at_long_wavelengths": 0.119, "birefringence_at_589_nm": 0.127, "abbe_number": null, "onset_of_direct_absorption_at_1_per_μm_eV": 2.88, "onset_above_band_gap_eV": 0.25, "onset_of_direct_absorption_at_10_per_μm_eV": 4.57, "direct_absorption_at_589_nm_per_μm": 0, "efficiency_of_an_ideal_solar_cell_0.5_μm_thick_by_direct_absorption_percent": 5.3}, "ground_state": {"method": "r²SCAN+U", "program": "dft", "energy_above_hull_meV_per_atom": 35, "magnetic_order": "antiferromagnetic"}, "notes_on_the_results": {"notes": ["Every transition is moved up by 1.40 eV, which makes the least direct gap 2.65 eV, as in HSE06. The band gap in HSE06 is 2.63 eV, and without phonons nothing is absorbed between the two.", "The transition across r²SCAN+U's least direct gap is forbidden or nearly so: its Kane energy 2|p|²/m is under 0.01 eV. The first transition at that point whose mean Kane energy is 1 eV or more lies 1.87 eV higher.", "The polarisations' onsets lie close together: their spread, from where one reaches 1 per μm to where all do, is 0.01 eV.", "Up to 10 eV, the mean ε₂, smoothed by 0.1 eV, has peaks of 0.42 at 3.1 eV, 3.6 at 5.7 eV, 4.2 at 6.7 eV and 3.5 at 8.1 eV.", "The mean index rises by 0.0609 from 656 to 486 nm, for an Abbe number of 17.3, which doesn't count, since the crystal absorbs at or near those wavelengths.", "Sunlight (AM1.5G) offers 4.7 mA/cm² above the band gap of 2.63 eV, of which a film 500 nm thick on a mirror, with no reflection at its front, absorbs 2.5. With only the radiative loss of a perfect absorber with that gap, a film's efficiency would be 5.3%. That is as uncertain as the absorption near the edge.", "The shift exceeds the gap that it corrects, so the strength of the absorption near the edge is uncertain. Where that absorption is strong, the index is uncertain too, even at long wavelengths. In a magnet one shift for all transitions is crude, and those within an ion's own shell, which colour many such crystals, are missing."]}, "run_times": {"this_property": ["HSE06 single point with band energies (56 atoms, 8 k-points, bands at 4 k-points, spin-polarised): 80 s on 32 vCPUs (AMD EPYC).", "r²SCAN+U single point with independent-particle optics (56 atoms, 64 k-points, 436 bands, k·p interpolation between the k-points, spin-polarised): 3.3 min on 16 vCPUs (AMD EPYC).", "r²SCAN+U single point with independent-particle optics (56 atoms, 64 k-points, 1 k-point for the optics, 109 empty bands, spin-polarised): 2.3 min on 16 vCPUs (AMD EPYC).", "Together these used 2.2 vCPU-hours."]}}